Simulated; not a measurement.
{"formula": "Sc2Ni4Ga3", "space_group": "Cmce", "property": "orbital make-up of the electronic states", "method": {"name": "r²SCAN, with Löwdin's projections of the states", "program": "our DFT code", "known_error": "In our tests on 61 crystals, our DFT code and VASP agreed within 0.05 eV on a centre and 1 point on a share nine times in ten, but another choice of orbitals often changes a share by 10 to 60% of itself, and typically moves a centre by 0.1 eV, or by 0.3 for an early metal's d and 0.7 for a metal's p."}, "notes": ["Our DFT code projects the states on free atoms' orbitals, made orthogonal by Löwdin's method, and our own script averages over energy, so counts and shares are approximate.", "A shell's centre is the mean energy of the middle 80% of its filled states, over all its element's atoms, and its marks are the means around their 10% and 90% points. Its count includes its share of the bonds, so a formally empty shell has one too.", "Energies are from the Fermi level, and states are counted down to −12 eV, or −17 for Sc 3d, Ga 4s and Ga 4p. A shell may have gaps between its marks, so its centre is a mean and needn't be a level. Weight in a distant band can pull a mark far out, and the centre too.", "Densities of states are of both spins, and are converged to about 5%, except beside narrow peaks and in dips. Those at the Fermi level are averaged over about 0.1 eV, so beside a steep edge they take in its tail.", "The rest of the states lies in shells that aren't named, such as most elements' outer s, or in no orbital, as between the atoms. Most metals' empty p shells aren't projected on, so their neighbours' counts and shares take in part of that weight.", "The d shell of Sc is wide enough to take in part of the neighbours' states, so its weight in the filled states and at the Fermi level can be too high."], "values": {"filled_shells": {"Sc 3d": {"electrons_per_atom": 1.8, "centre_eV": -2.21, "lower_mark_eV": -5.6, "upper_mark_eV": -0.3}, "Ni 3d": {"electrons_per_atom": 8.9, "centre_eV": -2.09, "lower_mark_eV": -3.4, "upper_mark_eV": -1.1}, "Ga 4s": {"electrons_per_atom": 1.2, "centre_eV": -7.26, "lower_mark_eV": -9.7, "upper_mark_eV": -3.1}, "Ga 4p": {"electrons_per_atom": 2.6, "centre_eV": -3.47, "lower_mark_eV": -7.0, "upper_mark_eV": -0.8}}, "states_at_the_fermi_level_per_eV_per_atom": 0.54, "mean_states_per_eV_per_atom_in_ranges_from_the_fermi_level": {"−1.5 to 0 eV": 0.82, "−0.3 to 0 eV": 0.57, "0 to 0.3 eV": 0.58, "0 to 1.5 eV": 0.61}, "shares_at_the_fermi_level_percent": {"Ni 3d": 36, "Sc 3d": 28, "Ga 4p": 22, "Ga 4s": 2, "the rest": 12}, "states_at_the_fermi_level_per_eV_per_atom_of_its_element": {"Sc 3d": 0.67, "Ni 3d": 0.44, "Ga 4s": 0.04, "Ga 4p": 0.35}}, "structure": {"cell": {"a": 5.138, "b": 14.412, "c": 6.891}, "sites": [["Sc", "8f", 0, 0.1025, 0.4106], ["Ni", "8e", 0.25, 0.4299, 0.25], ["Ni", "8f", 0, 0.1709, 0.013], ["Ga", "4a", 0, 0, 0], ["Ga", "8e", 0.25, 0.2623, 0.25]], "relaxed_in": "r²SCAN", "starting_structure": "a calculated one from the Alexandria database"}, "ground_state": {"method": "r²SCAN", "program": "our DFT code", "energy_above_hull_meV_per_atom": 40, "magnetic_order": "none"}, "notes_on_the_results": {"notes": ["Within 1.5 eV of the Fermi level the density of states, per eV and atom and averaged over about 0.1 eV, is highest (1.97) at the lower end of that range. Within 1.5 eV of the Fermi level it is lowest (0.47) at +0.75 eV."]}, "run_times": {"this_property": ["Our DFT code, r²SCAN single point with density of states (18 atoms, 320 k-points, 1,960-point k-mesh for the density of states): 85 s on 16 vCPUs (AMD EPYC)."]}}